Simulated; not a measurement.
{"material": "amorphous SiO₂/largely crystalline HfO₂ with an oxide layer of 75% Al and 25% Ba", "family": "dipole layers between amorphous silica and largely crystalline hafnia", "design": {"dopant": "Ba", "codopant": "Al", "share": 75}, "added_cations_1e14_per_cm2": {"Al": 5.44, "Ba": 1.81}, "method": "Learned potentials made this structure. NEP89 quenched the two films, and PET-MAD relaxed them, and then, with every mass set to 25 u, melted the middle of the stack at 5000 K, held it at 3200 K for 4.5 ps, cooled it to 1400 K in 9 ps and then to 100 K, and relaxed it. r²SCAN at 500 eV (PAW, Γ point, dipole correction) then relaxed it for up to 12 steps, towards 0.12 eV/Å. Atoms tagged 0 stayed where the potentials put them, and those tagged 2 moved as one body. The undoped stacks' and crystalline oxides' values were calculated beforehand in the DFT code, with the same PAW files. A threshold shift is the vacuum step of a blank, which is the same stack with a layer of HfO₂, less this stack's.", "check_against_measurements": "This method missed its check: for six elements, differences between mean shifts were 0.32 V off, where 0.25 was allowed and predicting no change gives 0.44. That supports a large change's direction, and not its size. The other quantities are unchecked. Measured with Al alone, in other stacks: +40 mV for each 10¹⁴/cm² (Suarez-Segovia et al., IEEE Electron Device Letters), and +0.12 V for 0.56 nm of its oxide (Zheng et al., IEEE Transactions on Electron Devices, 2022). No measured shift was compared for Ba.", "limits": "There is no silicon channel, gate metal or fixed charge, and the layer was put at the interface by hand. The potentials have no explicit long-range electrostatics. PET-MAD's energies favour large dipoles more than r²SCAN's do, so it probably exaggerates differences between layers. The slab's free faces can set its gap. The melt's height is fixed by an assumed volume for each oxide, which the added thickness mostly repeats.", "note": "This is one small glass. Its step scatters from glass to glass by 0.6 to 1.2 V, depending on the layer, so only the mean of many is a prediction. A state's shares are as the DFT code divides it among the atoms, and another division would give other shares.", "zero_of_the_shifts": "The blank only adds HfO₂ to HfO₂, which should shift nothing, yet its vacuum step lies 0.26 ± 0.05 V from that of the stack with no layer, for an unknown cause. So the zero of these shifts is unsure by about that much, and those from the blank were mostly more negative than the measured ones.", "threshold_shift_of_all_cells_V": {"mean": -0.43, "standard_error": 0.08, "cells": 127, "mean_from_the_stack_with_no_layer": -0.165}, "r2SCAN": {"vacuum_step_hafnia_less_silica_eV": -0.916, "slab_gap_eV": 4.467, "highest_filled_state_shares": {"Si": 0.0, "O": 0.95, "Hf": 0.04, "Ba": 0.0, "Al": 0.0}, "lowest_empty_state_shares": {"Si": 0.0, "O": 0.39, "Hf": 0.61, "Ba": 0.0, "Al": 0.0}, "threshold_shift_V": -0.351, "largest_force_left_eV_per_angstrom": 0.318, "dopants": {"Al": {"effective_coordination_number": 4.0, "oxygen_bond_angstrom": 1.776, "share_of_its_oxygens_on_Si": 0.25, "share_of_its_oxygens_on_Hf": 0.55}, "Ba": {"effective_coordination_number": 6.04, "oxygen_bond_angstrom": 2.768, "share_of_its_oxygens_on_Si": 0.25, "share_of_its_oxygens_on_Hf": 0.58}}, "Si_O_Si_bridges": 45, "oxygens_on_one_Si": 6, "O_O_bonds": 0}, "structure_from_the_learned_potentials": {"cell_angstrom": [10.5, 10.5, 29.0], "elements": "Si O Si O O O O O O Si O O Si O O O Si O O O Si O O O Si O O O O O Si O Si Si Si Si Si Si O O O O O Si Si O O O Si O O Si O Si Si O O Si O Si O O O O Si O O O O O Si O O O O Hf O O O O Hf O O Hf O Hf Hf O O O O O Hf O Hf O Hf O Hf Hf Hf O Hf O Hf O Hf O Hf O O Hf O O Hf O Hf O O O O O O Hf Hf Hf Hf O O O O Hf O O O O O O O O O Hf O O O Ba O O Al Al Al Ba O Al O O Al O O O O Al O", "tags": "1101011001111011100000001111101011110001110010010010100110011011100100011222211212221212111121121112121222112221121122111211122112222222111122121111111111111111111", "positions_angstrom": [[9.69, 4.165, 13.477], [9.862, 1.389, 10.956], [9.562, 9.841, 6.67], [10.424, 6.649, 11.288], [8.583, 8.67, 6.062], [8.812, 5.397, 12.846], [1.554, 1.488, 12.069], [3.155, 3.699, 8.226], [9.185, 4.072, 5.966], [3.687, 5.381, 11.668], [1.358, 0.126, 9.776], [0.294, 9.446, 11.801], [7.956, 7.994, 9.833], [2.905, 9.26, 7.958], [3.667, 9.836, 10.564], [5.469, 3.196, 10.001], [2.48, 9.454, 9.533], [1.441, 1.63, 7.661], [7.373, 2.01, 6.145], [2.531, 6.176, 7.675], [7.741, 3.559, 6.597], [5.068, 5.57, 7.955], [2.299, 7.861, 5.735], [6.284, 1.317, 8.417], [0.645, 0.448, 11.192], [1.337, 3.062, 9.995], [7.263, 8.859, 11.022], [5.068, 4.606, 11.974], [7.982, 0.211, 12.923], [8.574, 0.166, 7.687], [6.95, 9.515, 12.495], [7.752, 3.458, 8.252], [3.984, 0.098, 12.002], [6.759, 2.604, 9.257], [5.146, 3.0, 11.623], [8.914, 2.63, 11.265], [7.122, 0.737, 7.16], [2.515, 6.272, 6.058], [0.587, 4.054, 7.681], [3.037, 10.046, 13.209], [6.174, 2.614, 12.759], [3.509, 5.702, 10.073], [2.121, 0.061, 5.757], [1.067, 1.28, 6.092], [9.093, 5.679, 11.257], [4.037, 5.784, 5.581], [10.129, 0.573, 5.758], [1.687, 8.1, 10.003], [3.575, 5.255, 8.51], [0.416, 9.106, 7.182], [0.443, 3.772, 12.558], [7.108, 8.424, 6.761], [9.204, 4.135, 10.689], [5.492, 5.781, 6.395], [1.964, 9.177, 6.632], [7.969, 6.445, 10.39], [4.082, 1.728, 11.666], [1.657, 3.068, 8.397], [7.347, 8.009, 8.321], [1.57, 3.067, 11.612], [9.508, 8.48, 9.72], [6.373, 9.893, 6.602], [5.502, 10.204, 12.397], [2.75, 4.064, 11.943], [0.246, 8.151, 10.722], [0.985, 2.749, 5.383], [1.237, 5.369, 5.51], [7.605, 2.108, 10.537], [6.233, 7.219, 6.129], [6.572, 4.59, 6.069], [0.334, 4.105, 6.08], [6.99, 8.541, 13.776], [0.027, 6.161, 17.498], [2.386, 8.159, 21.796], [0.623, 3.226, 23.612], [4.135, 7.045, 22.083], [5.881, 5.639, 21.597], [0.513, 1.477, 20.01], [0.804, 9.544, 19.388], [7.64, 0.419, 23.548], [5.95, 0.453, 19.504], [4.131, 3.23, 23.61], [0.63, 0.417, 23.554], [4.129, 1.794, 22.085], [9.932, 4.504, 14.997], [0.635, 7.043, 22.09], [9.668, 5.564, 19.367], [7.627, 3.228, 23.607], [7.699, 1.365, 20.011], [0.699, 6.864, 19.92], [9.303, 8.56, 18.291], [3.466, 8.072, 15.43], [9.378, 4.378, 23.185], [0.76, 4.271, 19.59], [5.646, 5.74, 19.439], [2.374, 0.382, 21.6], [9.278, 10.378, 19.472], [2.268, 1.776, 18.141], [4.064, 8.406, 17.5], [2.377, 4.377, 23.185], [2.418, 0.237, 19.419], [5.879, 2.91, 21.79], [0.059, 2.656, 18.419], [4.128, 5.669, 23.551], [0.625, 1.792, 22.083], [4.142, 8.478, 23.611], [0.77, 8.168, 17.81], [9.536, 0.964, 17.864], [5.88, 4.379, 23.179], [7.635, 8.478, 23.609], [5.886, 8.162, 21.788], [1.187, 4.974, 16.273], [4.058, 4.346, 19.835], [9.378, 5.638, 21.604], [2.422, 5.589, 19.443], [2.545, 7.09, 17.934], [9.388, 9.63, 23.18], [9.389, 8.16, 21.796], [2.703, 4.459, 17.672], [5.73, 7.318, 18.1], [7.722, 6.531, 19.537], [0.64, 8.475, 23.617], [2.498, 5.512, 15.022], [2.108, 9.47, 14.966], [4.186, 3.055, 18.287], [7.631, 1.794, 22.079], [5.888, 9.627, 23.18], [5.738, 4.372, 17.97], [4.152, 1.647, 19.946], [5.883, 0.386, 21.597], [7.626, 5.671, 23.557], [7.635, 7.045, 22.084], [4.132, 0.419, 23.553], [2.376, 2.906, 21.8], [9.384, 0.385, 21.593], [2.372, 5.634, 21.601], [3.914, 1.933, 16.104], [7.254, 9.478, 19.137], [4.056, 6.853, 20.014], [9.041, 3.974, 18.324], [0.629, 5.667, 23.562], [2.387, 9.628, 23.185], [2.373, 9.644, 17.264], [9.377, 2.912, 21.791], [5.703, 1.538, 17.849], [7.333, 4.986, 16.048], [5.432, 9.617, 16.204], [3.533, 6.579, 12.712], [6.248, 8.123, 15.304], [2.169, 1.778, 16.335], [3.79, 6.564, 14.474], [8.981, 10.07, 15.604], [5.457, 6.55, 15.069], [5.453, 0.974, 16.178], [6.862, 1.468, 15.233], [1.33, 0.718, 15.284], [7.282, 1.671, 13.569], [4.211, 9.688, 19.099], [0.546, 8.471, 15.747], [8.747, 2.785, 13.003], [0.865, 3.007, 16.536], [7.527, 7.964, 18.209], [7.604, 7.83, 16.414]]}, "structure_after_r2SCAN": {"cell_angstrom": [10.5, 10.5, 29.0], "elements": "Si O Si O O O O O O Si O O Si O O O Si O O O Si O O O Si O O O O O Si O Si Si Si Si Si Si O O O O O Si Si O O O Si O O Si O Si Si O O Si O Si O O O O Si O O O O O Si O O O O Hf O O O O Hf O O Hf O Hf Hf O O O O O Hf O Hf O Hf O Hf Hf Hf O Hf O Hf O Hf O Hf O O Hf O O Hf O Hf O O O O O O Hf Hf Hf Hf O O O O Hf O O O O O O O O O Hf O O O Ba O O Al Al Al Ba O Al O O Al O O O O Al O", "tags": "1101011001111011100000001111101011110001110010010010100110011011100100011222211212221212111121121112121222112221121122111211122112222222111122121111111111111111111", "positions_angstrom": [[9.922, 4.093, 13.281], [9.999, 1.352, 10.68], [9.562, 9.841, 6.67], [10.511, 6.641, 11.228], [8.583, 8.67, 6.062], [8.957, 5.294, 12.723], [1.544, 1.484, 12.126], [3.155, 3.699, 8.226], [9.185, 4.072, 5.966], [3.902, 5.326, 11.588], [1.651, 0.145, 9.86], [0.313, 9.441, 11.718], [8.047, 7.926, 9.759], [2.905, 9.26, 7.958], [3.96, 9.624, 10.444], [5.428, 3.132, 9.992], [2.646, 9.394, 9.548], [1.441, 1.63, 7.661], [7.373, 2.01, 6.145], [2.531, 6.176, 7.675], [7.741, 3.559, 6.597], [5.068, 5.57, 7.955], [2.299, 7.861, 5.735], [6.284, 1.317, 8.417], [0.743, 0.435, 11.152], [1.456, 3.043, 10.0], [7.286, 8.798, 10.864], [5.309, 4.637, 11.892], [8.143, 0.182, 12.574], [8.574, 0.166, 7.687], [7.132, 9.437, 12.341], [7.752, 3.458, 8.252], [4.173, -0.107, 11.901], [6.743, 2.607, 9.258], [5.09, 2.952, 11.63], [9.074, 2.596, 11.06], [7.122, 0.737, 7.16], [2.515, 6.272, 6.058], [0.587, 4.054, 7.681], [3.123, 9.793, 12.973], [6.176, 2.561, 12.752], [3.502, 5.655, 10.062], [2.121, 0.061, 5.757], [1.067, 1.28, 6.092], [9.225, 5.628, 11.146], [4.037, 5.784, 5.581], [10.129, 0.573, 5.758], [1.777, 8.089, 9.998], [3.575, 5.255, 8.51], [0.416, 9.106, 7.182], [0.773, 3.925, 12.428], [7.108, 8.424, 6.761], [9.416, 4.105, 10.54], [5.492, 5.781, 6.395], [1.964, 9.177, 6.632], [8.085, 6.375, 10.292], [4.203, 1.505, 11.597], [1.657, 3.068, 8.397], [7.347, 8.009, 8.321], [1.787, 2.998, 11.577], [9.591, 8.428, 9.63], [6.373, 9.893, 6.602], [5.644, 10.029, 12.47], [3.192, 3.763, 11.831], [0.316, 8.137, 10.66], [0.985, 2.749, 5.383], [1.237, 5.369, 5.51], [7.669, 2.153, 10.496], [6.233, 7.219, 6.129], [6.572, 4.59, 6.069], [0.334, 4.105, 6.08], [7.392, 8.429, 13.555], [0.305, 5.805, 17.155], [2.723, 7.771, 21.356], [0.96, 2.837, 23.171], [4.472, 6.657, 21.643], [6.218, 5.251, 21.157], [0.857, 1.117, 19.559], [1.104, 9.174, 19.058], [7.976, 0.03, 23.108], [6.265, 0.079, 19.073], [4.468, 2.841, 23.169], [0.967, 0.028, 23.114], [4.466, 1.406, 21.644], [10.185, 4.35, 14.804], [0.972, 6.654, 21.649], [9.981, 5.149, 18.953], [7.964, 2.84, 23.167], [8.019, 0.993, 19.569], [1.035, 6.478, 19.506], [9.619, 8.19, 17.952], [3.784, 7.731, 15.234], [9.715, 3.99, 22.744], [1.086, 3.878, 19.164], [5.991, 5.345, 19.014], [2.711, -0.006, 21.159], [9.585, 10.015, 19.056], [2.596, 1.421, 17.684], [4.388, 7.962, 17.269], [2.714, 3.989, 22.744], [2.716, -0.125, 18.977], [6.216, 2.522, 21.349], [0.385, 2.281, 17.964], [4.465, 5.281, 23.11], [0.962, 1.404, 21.642], [4.479, 8.089, 23.171], [1.065, 7.779, 17.516], [9.863, 0.591, 17.443], [6.217, 3.991, 22.738], [7.972, 8.09, 23.169], [6.223, 7.774, 21.348], [1.535, 4.69, 15.929], [4.403, 3.97, 19.467], [9.715, 5.25, 21.163], [2.741, 5.184, 19.044], [2.82, 6.642, 17.514], [9.725, 9.242, 22.74], [9.726, 7.772, 21.356], [3.03, 4.058, 17.306], [6.101, 6.896, 17.652], [8.049, 6.155, 19.134], [0.977, 8.087, 23.176], [2.934, 5.09, 14.721], [2.399, 9.119, 14.777], [4.486, 2.685, 17.928], [7.968, 1.406, 21.638], [6.225, 9.239, 22.739], [6.04, 3.987, 17.558], [4.451, 1.274, 19.533], [6.22, -0.003, 21.157], [7.963, 5.282, 23.116], [7.972, 6.657, 21.643], [4.469, 0.03, 23.112], [2.713, 2.518, 21.359], [9.721, -0.003, 21.153], [2.709, 5.246, 21.161], [4.169, 1.41, 15.546], [7.549, 9.105, 18.702], [4.394, 6.504, 19.52], [9.346, 3.567, 17.942], [0.966, 5.279, 23.121], [2.724, 9.24, 22.744], [2.683, 9.249, 17.009], [9.714, 2.524, 21.351], [5.93, 1.181, 17.442], [7.571, 4.675, 15.641], [5.774, 9.249, 15.923], [3.609, 6.516, 12.578], [6.612, 7.844, 15.013], [2.458, 1.457, 15.883], [4.116, 6.291, 14.258], [9.344, 9.778, 15.17], [5.817, 6.309, 14.665], [5.733, 0.579, 15.785], [7.169, 1.186, 14.963], [1.467, 0.303, 15.085], [7.419, 1.578, 13.311], [4.537, 9.31, 18.777], [0.873, 8.046, 15.434], [8.992, 2.717, 12.787], [1.2, 2.718, 16.082], [7.878, 7.585, 17.811], [7.993, 7.467, 16.038]]}, "run_times": ["melt and quench of 2 cells with the learned potential PET-MAD, 64 runs (163 atoms): 2,420 to 5,878 s each on 4 vCPUs (AMD EPYC, Intel Xeon).", "r²SCAN relaxation, 127 runs (163 atoms): 106 to 1,000 s each on 16 vCPUs (AMD EPYC, Intel Xeon).", "HSE06 single point, 4 runs (163 atoms): 404 to 1,352 s each on 16 vCPUs (AMD EPYC, Intel Xeon)."]}